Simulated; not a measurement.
{"formula": "Ag3PdF8", "space_group": "R-3m", "property": "surface energy and work function", "of": {"face": "(1 0 -1 1)", "terminations": ["2 F, with F at 0.47 Å beneath it as cut", "F, with 2 Ag at 0.83 Å beneath it as cut"]}, "method": {"name": "r²SCAN on a slab", "program": "dft", "known_error": "In our r²SCAN tests on four faces of Fe and Ni, work functions were 0.25 to 1.0 eV too low, and Fe's mean surface energy matched measurement; other magnets' are untested."}, "notes": ["The slab was started in the crystal's magnetic order, and no other was tried at the face.", "The surface stress is rough: in our test on one face of a metal, it went from 0.8 to 1.9 N/m with the mesh and the thickness.", "The slab's two sides differ, so its energy and stress are their means, and any pair of numbers is in the order of the terminations.", "The slab is bare and stoichiometric. A learned potential (PET-OMat) chose its cut and starting positions, from which r²SCAN relaxed it, with its middle held. A reconstruction may have been missed, and no other thickness was tried.", "The remaining notes are on the crystal's structure and ground state.", "Without a U, r²SCAN can turn an insulating oxide or halide with moments into a metal.", "r²SCAN can give a metal moments that are too large, or that the real one lacks, and can choose the wrong order."], "caution": "The crystal's structure or ground state is in some doubt; see the notes after the results.", "values": {"mean_surface_energy_J_per_m2": 0.49, "work_function_eV": [8.25, 6.53], "mean_tensile_surface_stress_averaged_over_directions_N_per_m": 0.8, "outer_atoms_move_out_from_slab_middle_A": [{"F": -0.22}, {"F": 0.1}]}, "structure": {"cell": {"a": 7.495, "c": 10.135}, "sites": [["Ag", "9d", 0.5, 0, 0.5], ["Pd", "3b", 0, 0, 0.5], ["F", "6c", 0, 0, 0.1514], ["F", "18h", 0.1248, 0.8752, 0.6056]], "relaxed_in": "r²SCAN", "starting_structure": "a guess, made by putting other elements into another crystal's structure, and relaxing or resizing it with learned potentials", "slab": {"atoms": 24, "thickness_A": 10.9, "surface_cell": {"a": 5.49, "b": 5.49, "gamma": 93.9}}}, "ground_state": {"method": "r²SCAN", "program": "dft", "energy_above_hull_meV_per_atom": 0, "magnetic_order": "ferromagnetic", "kind_of_order_is_decided_in_this_method": false}, "notes_on_the_results": {"notes": ["The cut breaks 10.0 Ag–F (2.17 to 2.37 Å) bonds per nm², besides 13.3 Ag–F (2.70 Å) contacts, for the two new faces together.", "The remaining notes are on the crystal's structure and ground state.", "The magnetic order is undecided, since the lowest states are too close to rank with confidence.", "The ground state's Fermi level lies about 0.3 eV below a gap of about 0.6 eV, with 1 hole between them for every 12 atoms."]}, "run_times": {"this_property": ["The learned potential PET-OMat, first guess at the structure, which DFT may not use (12 atoms): 7 s on 4 vCPUs (Intel Xeon).", "The learned potential PET-OMat, screening and relaxations of candidate slabs, 3 runs (at most 96 atoms): from 1.8 min (1 face) to 6.7 min (13 faces) on 16 vCPUs, summing to 11 min.", "r²SCAN relaxation in a fixed cell, 4 runs (spin-polarised, cell with vacuum): from 38 s (48 atoms, 25 k-points, 5 steps) to 2.9 min (72 atoms, 20 k-points, 6 steps) on 16 vCPUs (AMD EPYC), summing to 5.6 min.", "r²SCAN single point, 8 runs (spin-polarised): from 35 s (48 atoms, 64 k-points, cell with vacuum) to 2.5 min (72 atoms, 40 k-points, cell with vacuum) on 16 vCPUs, summing to 12 min.", "Together these used 7.8 vCPU-hours.", "These runs were for 4 cuts of its faces together."]}}